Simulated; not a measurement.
{"formula": "NaUNpS4", "space_group": "Imma", "property": "Mössbauer parameters", "of": {"nucleus": "237Np"}, "method": {"name": "r²SCAN+rVV10", "program": "dft", "known_error": "In our tests its isomer shifts missed 6 measured ones by 6 mm/s on average, of a range of 92."}, "notes": ["The parameters are for atoms at rest. They are calculated with harder PAW data than usual. Velocities are for the γ ray of 59.54 keV. The coupling is eQVzz, for the ground level's tabulated quadrupole moment Q of +3886 mb (Stone, IAEA, INDC(NDS)-0833, 2021).", "The isomer shift is against NpAl₂, from the density at the nucleus by a straight line that is fitted to the measured shifts of 6 sites. So few sites, of which only one is in a metal, make the known error itself unsure. The one of Np(VI) was missed by 16 mm/s when it was left out of the fit. We haven't compared this nucleus's calculated couplings with measured ones.", "Spin–orbit coupling is left out, which can move the gradients at and beside U and Np. In our tests it moved some heavy elements' by next to nothing, and Bi's in Bi₂Se₃ by over half.", "The gradients are those of the magnetic state, whose order, uneven filling of the orbitals or slight distortion can give a site a gradient or an asymmetry that the structure's symmetry forbids.", "The remaining notes are on the crystal's structure and ground state.", "A partly filled 5f shell has several states in r²SCAN, and a calculation can end in one that is up to 0.1 eV per atom above the lowest, with another gap and another ranking of the magnetic orders.", "The ground state's moments on uranium and neptunium are the spins alone, without the orbital moments that spin–orbit coupling brings. The real moments on uranium and neptunium, and their order, may be quite different, or they may vanish.", "r²SCAN puts the filled 5f levels of uranium and neptunium too high and the empty ones too low, so the real gap may be much wider than r²SCAN's.", "The ground state's two gaps alone don't show whether spin–orbit coupling has inverted the bands.", "r²SCAN+rVV10 can choose the wrong magnetic order, or give one to a crystal that really has none."], "caution": "The crystal's structure or ground state is in some doubt; see the notes after the results.", "values": {"sites": {"Np": {"isomer_shift_mm_per_s": 20, "quadrupole_coupling_mm_per_s": null}}}, "structure": {"cell": {"a": 8.217, "b": 8.221, "c": 11.545}, "sites": [["Na", "4e", 0, 0.25, 0.6224], ["U", "4c", 0.25, 0.25, 0.25], ["Np", "4a", 0, 0, 0], ["S", "8h", 0, 0.0293, 0.2415], ["S", "8i", 0.2288, 0.25, 0.0164]], "relaxed_in": "r²SCAN+rVV10", "starting_structure": "a calculated one from the Alexandria database"}, "ground_state": {"method": "r²SCAN+rVV10", "program": "dft", "energy_above_hull_meV_per_atom": 93, "magnetic_order": "antiferromagnetic"}, "notes_on_the_results": {"notes": ["At Np the calculation gives a quadrupole coupling eQVzz of −38.03 mm/s, from Vzz = −19.4 at 49° to its shortest bond (to S) and η = 0.34, with Vzz in 10²¹ V/m².", "No quadrupole coupling is given as a value, since the f shell may be partly filled, and this calculation can't be relied on for which of its orbitals are filled.", "No hyperfine field is given, since at Np it usually comes mostly from the 5f electrons' orbital moment, which needs spin–orbit coupling.", "The remaining notes are on the crystal's structure and ground state.", "In its magnetic order, a distortion strains the crystal by up to 0.2%, which is averaged out in the structure that is given."]}, "run_times": {"this_property": ["r²SCAN+rVV10 single point with electric field gradients (28 atoms, 72 k-points, spin-polarised, 800 eV cutoff): 3.8 h on 32 vCPUs (Intel Xeon)."]}}